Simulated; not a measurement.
{"guest": "H", "face": "PtSi(011)", "about": "H on the face and between the atoms under it. That bears on whether it gathers at the face of a growing film of PtSi, or is buried in it. The face was cut from the crystal with a = 5.66, b = 3.63, c = 5.97 Å, with Si outermost.", "coverage": "8 H atoms in the cell, or 10.1 on each nm². One goes under the face while the others stay on their sites.", "method": "Plane-wave PAW DFT in VASP 6.6.1, with its usual datasets at 450 eV. rev-vdW-DF2 made the structures, from the proposals of the learned potential PET-MAD. RPBE, BEEF-vdW and r²SCAN+rVV10 are single points on those, with all lengths scaled to each one's own lattice. The face is an ideal one, in a small cell with no other defect, and energies are electronic unless they say otherwise. The slab is Pt32Si32, 11.3 Å thick with its lowest 20 atoms held, in a cell of 0.79 nm² by 24.9 Å. Its k-mesh is 3×3 for structures and 4×4 shifted for energies, which are extrapolated from a Gaussian smearing of 0.2 eV, and have a dipole correction. The slab's runs have no spin, and each state was tested for a magnet from one start in rev-vdW-DF2. As the clean slab relaxed, an atom moved by 0.34 Å from the ideal cut. Against rev-vdW-DF2's, lengths are +0.7% in RPBE, +0.5% in BEEF-vdW, -0.5% in r²SCAN+rVV10. A depth is measured from the surface that a ball of radius 4 Å traces as it rolls over the film's nuclei. An atom is on the face where that is negative, shallow down to 2.37 Å, and deep from there to 4.73 Å.", "search": "PET-MAD relaxed 64 layers on the lone atom's sites, and DFT 3 of them. The layer is the lowest whose atoms all stay apart and on the face. The atom that goes under is PET-MAD's most weakly bound, among those whose removal moves no other by over 0.9 Å, if there are any. PET-MAD relaxed 480 starts of that atom, on the face and under it, and found 89 minima that leave the other atoms on their sites. DFT relaxed the lowest few of each zone, and also started in up to three shallow holes where PET-MAD has no minimum. A zone's state is the lowest that ended there. Any structure in which whole planes of the film had slid was set aside, even if lower, since these values are for the unfaulted film. PET-MAD then tried 96 bands between near minima, and 48 pushes of the atom. A top is the highest saddle that DFT converged on the lowest route that was found between two states, and was followed down on both sides. A route may begin at any site on the face whose depth is less than −0.8 Å, since moves along the face are taken to be easier. A lower state or route may exist, and a hop this near the face needn't have the bulk's barrier.", "known_errors": ["Our check against measurements, mostly quoted ones, had only lone atoms in pure metals, with no halogen and only two on a lattice site. It added the interstitials' zero-point energies. For the deepest H's energy against the enthalpy of solution in the bulk, in 14 cases (H), rev-vdW-DF2 was off by a mean 0.11 eV (24% of their mean size), and by 21% in the changes between them, which met our mark. The first figure is 42% in RPBE, 52% in BEEF-vdW and 23% in r²SCAN+rVV10. For the face's state against the deepest, beside the enthalpy of segregation, in 15 cases (C, S, Si and H), rev-vdW-DF2 was off by a mean 0.29 eV (23% of their mean size), and by 56% in the changes between them, which missed our mark. The first figure is 25% in RPBE, 25% in BEEF-vdW and 30% in r²SCAN+rVV10. Those on a lattice site were off by 0.70 eV (50%) and 0.75 eV (79%), against measurements that we had marked beforehand as weak.", "For the barriers against measured ones, most of which are of diffusion in the bulk and were set beside the inner hop's, in 15 cases (C, H, N and O), rev-vdW-DF2 was off by a mean 0.24 eV (18% of their mean size), and by 34% in the changes between them, which missed our mark. The first figure is 17% in RPBE, 19% in BEEF-vdW and 19% in r²SCAN+rVV10.", "In random samples, the differences between a case's states and tops moved by a mean 0.01 eV (1% of their mean size) and at most 0.10 eV, in 174 cases, with two more k-points each way in rev-vdW-DF2. Lone atoms' formation energies then moved by a mean 0.01 eV (1% of their mean size) and at most 0.14 eV, in 171 cases. The Bader charges' grid wasn't tested.", "Our DFT code, a second code with its own datasets, differed on the energies between states and tops by a mean 0.02 eV (1% of their mean size) and at most 0.14 eV, in 122 cases, and in r²SCAN+rVV10 by a mean 0.02 eV (1% of their mean size) and at most 0.15 eV, in 122 cases. It didn't repeat the formation energies.", "On lattice sites, a larger slab moved those differences in rev-vdW-DF2 by a mean 0.11 eV (13% of their mean size) and at most 0.53 eV, in 18 cases, and the formation energies by a mean 0.09 eV (5% of their mean size) and at most 0.59 eV, in 20 cases.", "Between the atoms, a larger slab moved those differences in rev-vdW-DF2 by a mean 0.08 eV (4% of their mean size) and at most 0.37 eV, in 9 cases, and the formation energies by a mean 0.05 eV (4% of their mean size) and at most 0.20 eV, in 9 cases.", "With three times the starts, on the same potential, 1 of 119 states and 1 of 15 tops were new or over 0.05 eV lower."], "states": {"on the face": {"mean_formation_energy_eV": {"from": "½ H2, in the gas", "rev-vdW-DF2": -0.29, "RPBE": -0.19, "BEEF-vdW": -0.18, "r²SCAN+rVV10": -0.4, "range": "0.22 eV, 83% of their mean size", "signs": "agree"}, "in_rev-vdW-DF2": {"depth_Å": -1.63, "height_over_the_clean_face's_outermost_atoms_Å": 0.72, "nearest_neighbours_Å": {"Pt": [1.63]}, "nearest_other_guest_Å": 2.84, "bader_charge_e": -0.08, "largest_move_of_a_film_atom_Å": 0.16, "strain_energy_of_the_film_without_its_guests_on_the_structures_mesh_eV": 0.39, "wavenumbers_cm-1": "470 532 1939", "it_and_its_neighbours_Å": "H 0.00 0.00 0.72; Pt -0.10 -0.55 -0.81; H 3.86 -0.78 0.72; H -1.57 3.61 0.72; H 1.10 -2.55 1.47; H -4.32 1.84 1.47; H 1.16 3.06 1.47; H -3.56 -4.39 0.72; H -2.40 -1.33 1.47"}}, "shallow": {"energy_over_that_on_the_face_eV": {"rev-vdW-DF2": 1.15, "RPBE": 1.04, "BEEF-vdW": 1.06, "r²SCAN+rVV10": 1.18, "range": "0.14 eV, 13% of their mean size", "signs": "agree"}, "in_rev-vdW-DF2": {"depth_Å": 1.71, "height_over_the_clean_face's_outermost_atoms_Å": -2.93, "nearest_neighbours_Å": {"Si": [1.63], "Pt": [1.83]}, "nearest_other_guest_Å": 4.26, "bader_charge_e": -0.39, "largest_move_of_a_film_atom_Å": 0.57, "strain_energy_of_the_film_without_its_guests_on_the_structures_mesh_eV": 0.92, "wavenumbers_cm-1": "518 577 1313", "it_and_its_neighbours_Å": "H 0.00 0.00 -2.93; Si -0.05 -0.02 -1.30; Pt -0.55 -1.07 -4.30; H -1.87 -4.25 0.79; H 1.84 0.31 0.91; H 2.44 3.17 1.41; H -1.28 -1.56 1.57; H 4.45 -0.35 1.57; H -2.29 1.06 0.77; H -0.97 4.00 1.51"}}, "deep": {"energy_over_that_on_the_face_eV": {"rev-vdW-DF2": 1.28, "RPBE": 1.18, "BEEF-vdW": 1.25, "r²SCAN+rVV10": 1.37, "range": "0.19 eV, 15% of their mean size", "signs": "agree"}, "in_rev-vdW-DF2": {"depth_Å": 4.4, "height_over_the_clean_face's_outermost_atoms_Å": -5.42, "nearest_neighbours_Å": {"Pt": [1.75, 1.75], "Si": [1.96]}, "nearest_other_guest_Å": 6.85, "bader_charge_e": -0.12, "largest_move_of_a_film_atom_Å": 0.38, "strain_energy_of_the_film_without_its_guests_on_the_structures_mesh_eV": 0.67, "wavenumbers_cm-1": "381 628 1550", "it_and_its_neighbours_Å": "H 0.00 0.00 -5.42; Pt 0.62 -0.13 -7.05; Pt -0.01 0.77 -3.85; Si -1.68 -0.61 -6.23; H 2.14 1.96 0.86; H -1.52 -2.46 0.79; H -0.86 0.30 1.46; H 2.87 4.64 1.53; H 1.22 -2.94 1.55; H 3.62 -1.65 0.75; H -4.11 1.37 1.52"}}}, "barriers": {"rates": "By transition-state theory for one atom, at kT/h over the highest in free energy of the top and the two states, with no tunnelling or count of equivalent paths. Only that atom vibrates, harmonically and as in rev-vdW-DF2, with modes under 50 cm⁻¹ raised to that. At a top it has the two modes across its own motion.", "°C": [200, 300, 400], "from the face to the shallow state": {"route": "PET-MAD's route has 2 saddles, of which DFT tried the highest 2. DFT tried the tops of 3 routes.", "inward": {"barrier_eV": {"rev-vdW-DF2": 1.37, "RPBE": 1.32, "BEEF-vdW": 1.37, "r²SCAN+rVV10": 1.5, "range": "0.18 eV, 13% of their mean size"}, "rev-vdW-DF2_zero_point_change_to_the_top_eV": -0.02, "rev-vdW-DF2_prefactor_at_300_°C_per_s": "6.6e+12", "log10_rate_constant_per_s": {"rev-vdW-DF2": [-1.6, 0.9, 2.7], "RPBE": [-1.0, 1.4, 3.1], "BEEF-vdW": [-1.5, 1.0, 2.8], "r²SCAN+rVV10": [-2.9, -0.2, 1.8], "range": [1.9, 1.6, 1.3]}}, "outward": {"barrier_eV": {"rev-vdW-DF2": 0.22, "RPBE": 0.27, "BEEF-vdW": 0.31, "r²SCAN+rVV10": 0.31, "range": "0.09 eV, 32% of their mean size"}, "rev-vdW-DF2_zero_point_change_to_the_top_eV": 0.01, "rev-vdW-DF2_prefactor_at_300_°C_per_s": "7.0e+12", "log10_rate_constant_per_s": {"rev-vdW-DF2": [10.4, 10.8, 11.1], "RPBE": [9.8, 10.4, 10.7], "BEEF-vdW": [9.4, 10.1, 10.5], "r²SCAN+rVV10": [9.4, 10.0, 10.4], "range": [1.0, 0.8, 0.7]}}, "top_in_rev-vdW-DF2": {"depth_Å": 0.81, "height_over_the_clean_face's_outermost_atoms_Å": -1.72, "nearest_neighbours_Å": {"Pt": [1.7, 1.76]}, "nearest_other_guest_Å": 3.54, "bader_charge_e": -0.01, "largest_move_of_a_film_atom_Å": 0.29, "strain_energy_of_the_film_without_its_guests_on_the_structures_mesh_eV": 0.63, "wavenumbers_cm-1": "1125 1443", "it_and_its_neighbours_Å": "H 0.00 0.00 -1.72; Pt -0.69 1.46 -1.19; Pt 1.57 -0.36 -1.02; H -3.34 -0.63 0.82; H 0.14 3.82 0.80; H 2.70 -2.16 1.39; H -2.61 2.08 1.51; H 2.89 3.28 1.54; H -1.86 -4.21 0.73; H -0.54 -1.18 1.58"}, "minima_on_its_two_sides_in_rev-vdW-DF2": {"outer": {"is": "on the face", "depth_Å": -1.63, "eV_against_the_top_on_the_structures_mesh": -1.38}, "inner": {"is": "shallow", "depth_Å": 1.57, "eV_against_the_top_on_the_structures_mesh": -0.16}}}, "from the shallow state to the deep state": {"route": "PET-MAD's route has 6 saddles, of which DFT tried the highest 4. DFT tried the tops of 3 routes.", "inward": {"barrier_eV": {"rev-vdW-DF2": 0.38, "RPBE": 0.39, "BEEF-vdW": 0.4, "r²SCAN+rVV10": 0.44, "range": "0.06 eV, 15% of their mean size"}, "rev-vdW-DF2_zero_point_change_to_the_top_eV": 0.02, "rev-vdW-DF2_prefactor_at_300_°C_per_s": "6.9e+12", "log10_rate_constant_per_s": {"rev-vdW-DF2": [8.5, 9.3, 9.8], "RPBE": [8.5, 9.3, 9.8], "BEEF-vdW": [8.3, 9.1, 9.7], "r²SCAN+rVV10": [7.9, 8.8, 9.4], "range": [0.6, 0.5, 0.4]}}, "outward": {"barrier_eV": {"rev-vdW-DF2": 0.25, "RPBE": 0.25, "BEEF-vdW": 0.21, "r²SCAN+rVV10": 0.26, "range": "0.05 eV, 21% of their mean size"}, "rev-vdW-DF2_zero_point_change_to_the_top_eV": 0.01, "rev-vdW-DF2_prefactor_at_300_°C_per_s": "6.2e+12", "log10_rate_constant_per_s": {"rev-vdW-DF2": [10.0, 10.5, 10.8], "RPBE": [10.0, 10.5, 10.8], "BEEF-vdW": [10.4, 10.8, 11.1], "r²SCAN+rVV10": [9.9, 10.4, 10.8], "range": [0.5, 0.4, 0.3]}}, "top_in_rev-vdW-DF2": {"depth_Å": 2.55, "height_over_the_clean_face's_outermost_atoms_Å": -3.65, "nearest_neighbours_Å": {"Si": [1.72], "Pt": [1.74, 1.75]}, "nearest_other_guest_Å": 5.23, "bader_charge_e": -0.29, "largest_move_of_a_film_atom_Å": 0.35, "strain_energy_of_the_film_without_its_guests_on_the_structures_mesh_eV": 0.92, "wavenumbers_cm-1": "1103 1622", "it_and_its_neighbours_Å": "H 0.00 0.00 -3.65; Si -0.84 -1.30 -2.90; Pt -0.81 1.42 -4.27; Pt 1.58 -0.71 -3.90; H 1.41 2.43 0.77; H -2.16 -1.95 0.88; H -1.42 0.98 1.39; H 4.03 -3.71 1.52; H 0.63 -2.54 1.57; H 2.96 -1.12 0.78; H 4.17 1.93 1.49"}, "minima_on_its_two_sides_in_rev-vdW-DF2": {"outer": {"is": "shallow", "depth_Å": 1.39, "eV_against_the_top_on_the_structures_mesh": -0.33}, "inner": {"is": "deep", "depth_Å": 3.33, "eV_against_the_top_on_the_structures_mesh": -0.11}}}}, "doubts": ["Some of these results are doubtful; see the notes after them."], "notes_on_the_results": {"doubts": ["The state on the face isn't the lowest that was found. A structure with two guests bonded lies 0.09 eV lower, in rev-vdW-DF2 on the structures' mesh, and such structures weren't sought for themselves."]}, "run_times": ["rev-vdW-DF2 single points on a crystal at several volumes in VASP (8 atoms): 790 s on 16 vCPUs (AMD EPYC).", "RPBE single points on a crystal at several volumes in VASP (8 atoms): 208 s on 16 vCPUs (AMD EPYC).", "BEEF-vdW single points on a crystal at several volumes in VASP (8 atoms): 862 s on 16 vCPUs (AMD EPYC).", "r²SCAN+rVV10 single points on a crystal at several volumes in VASP (8 atoms): 845 s on 16 vCPUs (AMD EPYC).", "a search with the learned potential PET-MAD, 9 runs (64 to 72 atoms): 22 to 3,405 s each on 16 vCPUs (AMD EPYC, Intel Xeon).", "rev-vdW-DF2 relaxation of a slab in VASP, with the learned potential PET-MAD choosing the steps, 24 runs (64 to 72 atoms): 536 to 3,028 s each on 16 vCPUs (AMD EPYC, Intel Xeon).", "rev-vdW-DF2 single point on a slab in VASP, with Bader's charges by critic2, 9 runs (64 to 72 atoms): 338 to 786 s each on 16 vCPUs (AMD EPYC, Intel Xeon).", "RPBE, BEEF-vdW and r²SCAN+rVV10 single points on a slab in VASP, 6 runs (64 to 72 atoms): 1,931 to 3,391 s each on 16 vCPUs (AMD EPYC, Intel Xeon).", "rev-vdW-DF2 test for spin in VASP (64 atoms): 1,245 s on 16 vCPUs (AMD EPYC).", "rev-vdW-DF2 test for spin, force constants of a guest, and single point without it in VASP, 6 runs (72 atoms): 1,498 to 3,066 s each on 16 vCPUs (AMD EPYC, Intel Xeon).", "rev-vdW-DF2 search for a saddle in VASP, with the learned potential PET-MAD choosing the steps, 12 runs (72 atoms): 1,169 to 1,925 s each on 16 vCPUs (AMD EPYC).", "rev-vdW-DF2 relaxations from a saddle's two sides in VASP, with the learned potential PET-MAD choosing the steps, 2 runs (72 atoms): 2,457 to 3,622 s each on 16 vCPUs (AMD EPYC, Intel Xeon).", "rev-vdW-DF2 relaxation of a molecule, and its single points in four functionals, in VASP (2 atoms): 132 s on 16 vCPUs (AMD EPYC)."]}